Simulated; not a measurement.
{"formula": "Mg3ZnO4", "space_group": "Cm", "property": "band gap", "method": {"name": "HSE06, without phonons or spin–orbit coupling, but for the values that name the coupling", "program": "dft"}, "caution": "The crystal's structure or ground state is in some doubt; see the notes after the results.", "structure": {"cell": {"a": 11.656, "b": 3.274, "c": 5.655, "beta": 119}, "sites": [["Mg", "2a", 0, 0, 0], ["Mg", "2a", 0.2488, 0, 0.915], ["Mg", "2a", 0.498, 0, 0.5028], ["Zn", "2a", 0.7461, 0, 0.4172], ["O", "2a", 0.0554, 0, 0.723], ["O", "2a", 0.3032, 0, 0.3046], ["O", "2a", 0.5503, 0, 0.2197], ["O", "2a", 0.8053, 0, 0.8086]], "relaxed_in": "r²SCAN", "starting_structure": "an ordered model of a disordered alloy, made by putting other elements into a structure from the Materials Project or the Crystallography Open Database and relaxing it with the learned potential PET-OMat"}, "values": {"band_gap_eV": 4.32, "gap_type": "direct", "valence_top_at": "Γ", "conduction_bottom_at": "Γ", "least_direct_gap_eV": 4.32, "band_gap_with_spin_orbit_eV": 4.32}, "ground_state": {"method": "r²SCAN", "program": "dft", "energy_above_hull_meV_per_atom": 82, "band_gap_eV": 3.21, "magnetic_order": "none"}, "notes_on_the_results": {"notes": ["Spin–orbit coupling doesn't change the gap in r²SCAN on this structure, and so is taken not to change HSE06's.", "The remaining notes are on the crystal's structure and ground state.", "Another structure of this formula, one from the Materials Project in space group Pm-3m, lies 60 meV per atom below the crystal."], "on_the_method": {"known_error": "In our tests on crystals other than halides to which it gave 4 to 6 eV, HSE06 missed 14 measured band gaps by 0.4 eV on average, nearly always too narrow, and 28 edges of absorption by as much, either way."}}, "run_times": {"this_property": ["HSE06 single point with band energies (8 atoms, 48 k-points, bands at 2 k-points): 7 s on 16 vCPUs (Intel Xeon 6975P-C).", "r²SCAN+SOC single point with band energies (8 atoms, 96 k-points, with a search for the band edges over many further k-points): 15 s on 16 vCPUs (AMD EPYC).", "Together these used 5.9 vCPU-minutes.", "Of these, the runs added for a study of the band edges with spin–orbit coupling (methods run: r²SCAN+SOC) used 4.0 vCPU-minutes.", "A calculation may also rest on runs that weren't added for it."]}}